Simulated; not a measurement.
{"formula": "Cs2AgFe3F12", "space_group": "P-1", "property": "relaxed structure and formation energy", "method": {"name": "r²SCAN+U (U = 2.5 eV on Fe)", "program": "dft", "known_error": "On oxides and halides with a U in our tests, it missed measured formation enthalpies by 0.03 eV per atom and volumes by 1% on average. Its competing phases and elements may have used any of our builds. Put on one zero, their energies agreed within 0.13 meV per atom in nine of ten, but about one magnetic run in fifty ended in another state."}, "notes": ["A learned potential took the relaxation's first steps, and DFT finished it. No distortion of lower symmetry was looked for, except any that an order of spins or orbitals brings, so the crystal may be unstable against one.", "The hull is built from a list of measured and predicted phases of these elements, in the same method. Most of those were relaxed by a learned potential and then loosely by DFT, which in a few left the potential's cell as it was.", "The energies of the metals with a U, and of O₂, F₂ and Cl₂, each have a shift that is fitted to measured formation enthalpies.", "In our tests on fluorides of Cr and Co, the method favoured the metal's higher valence by about 0.2 eV per metal atom, which bears on the energy above the hull.", "A label such as Fe1 counts that element's sites, in the structure's order.", "The formation energy is relative to bcc Cs, fcc Ag, Fe's fitted energy and F₂'s fitted energy.", "In our tests on five chlorides and bromides, the gap in r²SCAN with a U was up to 1.5 eV too narrow. We have tested no fluoride, whose gap may be several eV too narrow.", "r²SCAN+U can choose the wrong magnetic order, or give one to a crystal that really has none."], "caution": "Some of these results are doubtful; see the notes after them.", "values": {"formation_energy_eV_per_atom": -2.623, "energy_above_hull_meV_per_atom": 0, "band_gap_eV": 1.64, "gap_is_direct": true, "least_direct_gap_eV": 1.64, "density_g_per_cm3": 4.3, "volume_Å3_per_atom": 16.5, "magnetic_order": "ferrimagnetic", "kind_of_order_is_decided_in_this_method": false, "net_moment_μB_per_formula_unit": 5.0, "dimensions_of_bonding": 3, "is_polar": false, "nearest_neighbours_Å": {"Fe–F": 1.87, "Ag–F": 2.44, "Cs–F": 2.92}, "neighbours": {"Cs": "12 F at 2.92 to 3.62 Å [2 more F at 3.88 to 3.93 Å]", "Ag": "6 F (2 at 2.44, 2 at 2.48 and 2 at 2.49 Å) [AgF₆ octahedron, angles 72 to 108°]", "Fe1, Fe2 and Fe3": "6 F at 1.87 to 1.97 Å [FeF₆ octahedron, angles 86 to 94°]", "F1 and F3": "1 Fe at 1.89 Å, 1 Ag at 2.44 to 2.48 Å (Fe–F–Ag 119 to 122°) and 2 Cs at 3.07 to 3.30 Å", "F2": "1 Fe at 1.87 Å, 1 Ag at 2.49 Å (Fe–F–Ag 114°) and 1 Cs at 2.92 Å", "F4, F5 and F6": "2 Fe at 1.96 to 1.97 Å (143 to 146° apart) and 2 Cs at 3.44 to 3.55 Å"}, "shortest_distances_of_other_pairs_Å": {"Ag–Fe": 3.67, "Fe–Fe": 3.73}, "lowest_mixture_of_other_formulas": [{"formula": "CsFeF4", "space_group": "P4/nmm", "share_of_atoms": 0.667, "formation_energy_eV_per_atom": -2.847, "structure_is_from": "the Materials Project"}, {"formula": "Ag2FeF5", "space_group": "Immm", "share_of_atoms": 0.222, "formation_energy_eV_per_atom": -1.932, "structure_is_by_analogy": true}, {"formula": "FeF3", "space_group": "R-3c", "share_of_atoms": 0.111, "formation_energy_eV_per_atom": -2.638, "structure_is_from": "the Materials Project"}], "energy_above_that_mixture_meV_per_atom": -3}, "structure": {"cell": {"a": 7.347, "b": 7.465, "c": 7.482, "alpha": 60.21, "beta": 61.28, "gamma": 89.79}, "sites": [["Cs", "2i", 0.1437, 0.3653, 0.2601], ["Ag", "1a", 0, 0, 0], ["Fe", "1d", 0.5, 0, 0], ["Fe", "1f", 0.5, 0, 0.5], ["Fe", "1h", 0.5, 0.5, 0.5], ["F", "2i", 0.1955, 0.3827, 0.6661], ["F", "2i", 0.1954, 0.9059, 0.2131], ["F", "2i", 0.1974, 0.9586, 0.6521], ["F", "2i", 0.4453, 0.6948, 0.6109], ["F", "2i", 0.4666, 0.8987, 0.8156], ["F", "2i", 0.4862, 0.291, 0.8024]], "relaxed_in": "r²SCAN+U (U = 2.5 eV on Fe)", "before_relaxation": {"source": "a guess, made by putting other elements into another crystal's structure, and relaxing or resizing it with learned potentials", "space_group": "R-3m", "cell": {"a": 7.464, "c": 18.539}, "sites": [["Cs", "6c", 0, 0, 0.3799], ["Ag", "3a", 0, 0, 0], ["Fe", "9d", 0.5, 0, 0.5], ["F", "18h", 0.1284, 0.8716, 0.1689], ["F", "18h", 0.1631, 0.8369, 0.9355]]}}, "notes_on_the_results": {"notes": ["The crystal's relaxation began in space group R-3m with 18 atoms in the primitive cell, and didn't keep that symmetry.", "Through its 6 F, Ag shares corners with 6 Fe. Through its 6 F, each Fe shares corners with 2 Ag and 4 Fe (Fe–F–Fe 143 to 146°). That count leaves out Cs.", "Another structure of this formula, one built by analogy with a form of Cs₂AgAl₃F₁₂, in space group R-3m, lies 2 meV per atom above the crystal, which counts as a tie, and has nearly the same volume.", "The magnetic order is undecided, since the lowest states are too close to rank with confidence.", "The gap depends on the order: in r²SCAN+U and on the same k-points, another state, with opposed spins and no net moment, has a gap that is 0.09 eV wider.", "Occupations of the d shells' natural orbitals, out of 1 for each spin, with U = 2.5 eV on Fe: Fe1, majority 0.99 × 5 and minority 0.23, 0.17, 0.10 × 2, 0.06; Fe2, majority 0.99 × 5 and minority 0.23, 0.17, 0.10, 0.09, 0.06; Fe3, majority 0.99 × 5 and minority 0.23, 0.18, 0.10, 0.09, 0.06.", "The band gap is direct, at the zone-boundary point k = (0.5, −0.5, 0). Both edges of the gap belong to the minority spin. Here k is in the reciprocal axes of the conventional cell."]}, "run_times": {"relaxation_and_ground_state": ["The learned potential PET-OMat, first guess at the structure, which DFT may not use (18 atoms): 12 s on 4 vCPUs (AMD EPYC).", "r²SCAN+U single point, 7 runs (18 atoms): from 10 s (3×3×3 k-mesh, light settings) to 25 s (3×3×3 k-mesh, spin-polarised) on 4 vCPUs (Intel Xeon), summing to 1.8 min.", "r²SCAN+U single point, 12 runs (spin-polarised): from 11 s (18 atoms, 128 k-points) to 94 s (36 atoms, 64 k-points) on 16 vCPUs, summing to 6.9 min.", "r²SCAN+U relaxation, 6 runs (spin-polarised): from 14 s (18 atoms, 3×3×3 k-mesh, 6 steps) to 2.3 min (36 atoms, 18 k-points, 9 steps) on 16 vCPUs, summing to 6.3 min.", "r²SCAN+U single point with band energies, 2 runs (18 atoms, 5×5×5 k-mesh, spin-polarised): 17 s (bands at 14 k-points) and 31 s (bands at 115 k-points) on 16 vCPUs (AMD EPYC).", "Together these used 3.9 vCPU-hours."]}}